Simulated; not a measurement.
{"formula": "Ca2Mg(PO4)2·2H2O", "space_group": "P-1", "property": "point defect", "of": {"defect": "interstitial O"}, "method": {"name": "HSE06 supercell at one k-point, with the atoms held where r²SCAN left them after a search in PBEsol, and corrected for its size", "program": "VASP 6.6.1, with our DFT code for the band gap and the permittivities, and pydefect 0.10.1 for the correction"}, "notes": ["Charges from +2 to −2 were calculated, in a supercell of 95 atoms whose images lie 10.1 Å apart. There, at one mean-value k-point, away from Γ, VASP relaxed 16 defect structures with PBEsol, and then, with r²SCAN, the best at each charge that the defect held. A relaxation stops, often at its first step in the second functional, once it is predicted to gain under 4 meV more in the first or 8 meV in the second, and that gain is counted. One that runs out of steps may have up to 50 meV left. The size correction (after Kumagai and Oba) uses a static permittivity of 7.0 to 9.0 by axis.", "Each charge's spin was chosen at a k-point that splits degenerate levels, and in PBEsol unless another came close there, so a higher one may be the true one. Only its likeliest places were calculated, so a lower one may have been missed. Only the nearest neighbours are listed, so longer bonds may be left out.", "The remaining notes are on the crystal's structure and ground state.", "The gap in r²SCAN is typically 20 to 30% too narrow, by our tests."], "caution": "Some of these results are doubtful; see the notes after them.", "structure": {"cell": {"a": 5.438, "b": 5.718, "c": 6.779, "alpha": 107.44, "beta": 97.22, "gamma": 108.65}, "sites": [["Ca", "2i", 0.3479, 0.6987, 0.2391], ["Mg", "1a", 0, 0, 0], ["H", "2i", 0.0803, 0.1698, 0.6831], ["H", "2i", 0.1457, 0.1231, 0.3974], ["P", "2i", 0.3359, 0.6658, 0.7559], ["O", "2i", 0.0686, 0.9497, 0.2779], ["O", "2i", 0.1063, 0.666, 0.8719], ["O", "2i", 0.2799, 0.3769, 0.6144], ["O", "2i", 0.3655, 0.8425, 0.6244], ["O", "2i", 0.4038, 0.2543, 0.0713]], "relaxed_in": "r²SCAN", "starting_structure": "a measured one from the Crystallography Open Database"}, "values": {"host_band_gap_eV": 7.47, "stable_charges": [1, 0, -2], "transition_levels": [{"charges": "+1/0", "above_valence_band_eV": 0.79, "below_conduction_band_eV": 6.69}, {"charges": "0/-2", "above_valence_band_eV": 3.56, "below_conduction_band_eV": 3.92}]}, "ground_state": {"method": "r²SCAN", "program": "our DFT code", "energy_above_hull_meV_per_atom": 0, "magnetic_order": "none"}, "notes_on_the_results": {"notes": ["VASP then ran HSE06 on five of the defect's structures and on the perfect cell, with the atoms held. Those are the states that were stable in r²SCAN or might become so, and the hybrid hasn't tested any other charge. The valence-band top is the perfect cell's highest level, moved by r²SCAN's step from its k-point to the true top, and the gap of 7.5 eV is HSE06's by our DFT code.", "As the Fermi level rises through the gap, the defect's charge goes from +1 to 0, then −2. (+1/0) lies 0.79 eV above the valence-band top and 6.69 eV below the conduction-band bottom. (0/−2) lies 3.56 eV above the valence-band top and 3.92 eV below the conduction-band bottom. It takes more than one electron at once (negative U), and there the charge −1 lies 0.48 eV higher.", "Counting from the valence-band top, the study from r²SCAN's energies, in the same gap, has (+1/0) at 0.89 eV; (0/−2) at 3.45 eV.", "At a charge of −2, it has 1 P at 1.51 Å, 1 Mg at 2.22 Å and 1 Ca at 2.33 Å, and 2 O atoms have moved 1.1 to 1.3 Å away from it. At a charge of 0, it has 1 O at 1.45 Å and 1 P at 1.61 Å. At a charge of +1, with one unpaired electron and 89% of the atoms' spin on two O, it has 1 O at 1.34 Å.", "At a charge of +1, HSE06 leaves a force of 1.8 eV/Å, net of any in the perfect cell, on an atom, so that state might gain up to some tenths of an eV by relaxing.", "In the study in r²SCAN, the last hole at a charge of +1 is bound hardly more deeply, if at all, than one that traps itself in the perfect crystal, which gains 1.02 eV with its self-interaction avoided. So it may belong or pass to the host, and that charge may not be stable. HSE06 often makes so wide a gap too narrow, by a few tenths of an eV or, in the widest, by over 2 eV, so levels may lie further from one edge or both than is given, and one just inside the true gap may be missed."], "on_the_method": {"known_error": "This sort of defect wasn't checked systematically, but donors' levels deeper than 0.1 eV were 0.3 eV from measured ones on average, and anion vacancies' 0.5 eV."}}, "run_times": {"this_property": ["Our DFT code, r²SCAN single point (19 atoms, 60 k-points): 15 s on 4 vCPUs (Intel Xeon).", "Our DFT code, HSE06 single point with band energies (19 atoms, 36 k-points, bands at 1 k-point): 45 s on 16 vCPUs (Intel Xeon).", "Our DFT code, r²SCAN single point with band energies (19 atoms, 120 k-points, bands at 4 k-points): 6 s on 16 vCPUs (Intel Xeon).", "Our DFT code, r²SCAN DFPT Γ-point phonons, permittivity and Born charges with their ground state (19 atoms, 60 k-points, further k-points of its own for the field's response): 32 s on 16 vCPUs (AMD EPYC).", "pydefect, finite-size charge corrections, 19 runs: 2 to 4 s each on 4 vCPUs, summing to 51 s.", "Its runs, timed or not, include those on the perfect crystal, and the semilocal search for the defect's structures."]}}